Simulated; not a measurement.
{"formula": "Cu3VTe3S", "space_group": "R3m", "property": "point defect", "of": {"defect": "Mo on V's site"}, "method": {"name": "DD-RSH-CAM supercell at one k-point, with the atoms held where r²SCAN left them after a search in PBEsol, and corrected for its size", "program": "VASP 6.6.1, with our DFT code for the band gap and the permittivities, and pydefect 0.10.1 for the correction", "known_error": "Seventeen donors' levels were 0.19 eV from measured ones on average, but the six deeper than 0.1 eV were 0.4 off and the worst 1.7."}, "notes": ["Charges from +1 to −1 were calculated, in a supercell of 48 atoms whose images lie 9.9 Å apart. There, at one mean-value k-point, away from Γ, VASP relaxed eleven defect structures with PBEsol, and then, with r²SCAN, the best at each charge that the defect held. A relaxation stops, often at its first step in the second functional, once it is predicted to gain under 4 meV more in the first or 8 meV in the second, and that gain is counted. One that runs out of steps may have up to 50 meV left. The size correction (after Kumagai and Oba) uses a static permittivity of 9.6 to 10.3 by axis.", "Only the nearest neighbours are listed, so longer bonds may be left out.", "The remaining notes are on the crystal's structure and ground state.", "r²SCAN puts Cu's and Ag's filled d levels too high, so such a compound's gap is typically 0.6 to 1.1 eV too narrow, and can close."], "caution": "Some of these results are doubtful; see the notes after them.", "values": {"host_band_gap_eV": 1.12, "stable_charges": null, "transition_levels": null}, "structure": {"cell": {"a": 8.055, "c": 10.308}, "sites": [["Cu", "9b", 0.1599, 0.8401, 0], ["V", "3a", 0, 0, 0.1677], ["Te", "9b", 0.1727, 0.8273, 0.2496], ["S", "3a", 0, 0, 0.9538]], "relaxed_in": "r²SCAN", "starting_structure": "a calculated one, made by putting other elements into a structure from the Materials Project or the Crystallography Open Database and relaxing it with the learned potential PET-OMat"}, "ground_state": {"method": "r²SCAN", "program": "our DFT code", "energy_above_hull_meV_per_atom": 3, "magnetic_order": "none"}, "notes_on_the_results": {"notes": ["VASP then ran DD-RSH-CAM on four of the defect's structures and on the perfect cell, with the atoms held. Those are the states that were stable in r²SCAN or might become so, with any other spin that lay lowest in PBEsol but that neither of the two could hold, and the hybrid hasn't tested any other charge. The valence-band top is the perfect cell's highest level, moved by r²SCAN's step from its k-point to the true top, and the gap of 1.1 eV is DD-RSH-CAM's by our DFT code. These values leave out spin–orbit coupling, which narrows the ground state's gap by 0.04 eV. DD-RSH-CAM's share of exact exchange falls from 100% at short range to 11% at long range, which is the inverse of the crystal's electronic permittivity, and is half way between at 0.4 Å. Where a band edge is made of d levels whose shell isn't full, DD-RSH-CAM's gap can be far too wide: by 1 to 3 eV in the monoxides from MnO to NiO (Liu et al., 2020, J. Phys.: Condens. Matter 32, 015502). In our tests it is 0.7 eV too wide in TiO₂, whose shell is empty, and in LiCoO₂, whose cobalt has no moment, it is 6.5 eV where HSE06 gives 4.2. In our tests DD-RSH-CAM gives Cu₂O its measured gap, but makes those of CuCl, CuBr and CuI 0.5 to 0.8 eV too wide.", "The defect seems to be neutral at every Fermi level, with no level found in the gap. No positive state was found to be stable in the gap. No negative state was found to be stable in the gap.", "Counting from the valence-band top, the study from r²SCAN's energies, in HSE06's gap of 1.0 eV, has (+1/0) at 0.56 eV. That puts (+1/0) 0.49 eV below HSE06's conduction-band bottom.", "At a charge of 0, with one unpaired electron and 60% of the atoms' spin on five V, it has 1 S at 2.28 Å and 3 Te at 2.60 Å, where V had 1 S at 2.20 Å and 3 Te at 2.55 Å.", "In DD-RSH-CAM some of the charge is in a band at a charge of −1, so that state is left out.", "At a charge of 0, DD-RSH-CAM leaves a force of 1.1 eV/Å, net of any in the perfect cell, on an atom, so that state might gain up to some tenths of an eV by relaxing.", "Where Mo has a partly filled d or f shell, its levels are less sure, since its structures and spins come from semilocal functionals, and a hybrid too can misplace such a shell. At a charge of 0 the host's own atoms have taken moments in the hybrid, which the runs without spin lack. That can make it far too stable, so these levels and energies can't be trusted. At a charge of −1 the extra electrons spread widely from each of the search's usual starting structures that settled in PBEsol, whose conduction band lies too low. So four distorted starting structures were relaxed again at a k-point where that band lies 0.11 eV higher. None gave a settled structure with those electrons localised in the gap. A DX centre isn't ruled out.", "These further numbers aren't settled. A state at a charge of −1 isn't counted, since some of the charge is in a band. If it is counted, then by DD-RSH-CAM's own states, at +1, 0 and −1, the charge is −1 throughout the gap. The energy of so spread a hole depends on the cell. At its one k-point, the perfect crystal's highest filled level lies 0.30 eV below the valence-band top, and the hole gains up to 0.19 eV by exchange with itself."]}, "run_times": {"this_property": ["Our DFT code, r²SCAN DFPT permittivity and Born charges with their ground state (8 atoms, 112 k-points, 250-point k-mesh for the density and further k-points of its own for the field's response): 33 s on 16 vCPUs (AMD EPYC).", "Our DFT code, RPA@r²SCAN dielectric matrix at one q-point with its ground state (8 atoms, 4 k-points, 805 empty bands, 150 eV screening cutoff): 15 s on 16 vCPUs (Intel Xeon).", "Our DFT code, DD-RSH-CAM single point (8 atoms, 108 k-points): 1.7 min on 16 vCPUs (Intel Xeon).", "Our DFT code, DD-RSH-CAM's screened stand-in single point with band energies (8 atoms, 108 k-points, bands at 5 k-points): 2.1 min on 16 vCPUs (Intel Xeon).", "Our DFT code, HSE06 single point with band energies (8 atoms, 108 k-points, bands at 5 k-points): 1.9 min on 16 vCPUs (Intel Xeon).", "Our DFT code, HSE06 single point (8 atoms, 108 k-points): 52 s on 16 vCPUs (Intel Xeon).", "Our DFT code, r²SCAN single point with band energies (8 atoms, 108 k-points, bands at 4 k-points): 13 s on 4 vCPUs (Intel Xeon).", "Our DFT code, r²SCAN DFPT Γ-point phonons, permittivity and Born charges with their ground state (8 atoms, 112 k-points, 250-point k-mesh for the density and further k-points of its own for the field's response): 66 s on 16 vCPUs (AMD EPYC).", "pydefect, finite-size charge corrections, 17 runs: 2 to 4 s each on 4 vCPUs, summing to 51 s.", "Its runs, timed or not, include those on the perfect crystal, and the semilocal search for the defect's structures."]}}